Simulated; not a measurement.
{"formula": "Rb2GeS3", "space_group": "C2/m", "property": "Seebeck coefficient against doping and temperature", "of": {"carriers": "electrons"}, "method": {"name": "Boltzmann equation at a constant relaxation time, on HSE06's bands with spin–orbit coupling, as our own script fitted them to its levels and r²SCAN's", "program": "The DFT code and BoltzTraP2 26.3.1", "known_error": "In our only tests with gaps over 1 eV in r²SCAN, on three oxides and TiCoSb, whose gaps reach 2.2 eV, it fell short of all 14 measured coefficients, typically by a third."}, "notes": ["BoltzTraP2 interpolated the bands from 128 k-points that symmetry leaves distinct, and misses further points near the edges by about 2 meV.", "Each mass is that of one parabolic band with as many electrons and the same conductivity or Seebeck coefficient.", "The values without an axis are for grains of all orientations side by side. In so low a symmetry the axes are the conductivity's principal ones, which are found anew at each doping and temperature.", "While one sign of carrier conducts, the coefficient depends on how the relaxation time changes with energy, and not on its length. The second set of values has scattering in proportion to the density of states, which in doped crystals missed measurements by more, nearly always falling short, and sometimes had the wrong sign.", "The highest power factor is sought among the dopings of 10¹⁷ to 10²¹ per cm³ that give the coefficient the carriers' own sign, and leave the Fermi level within 0.5 eV of the gap.", "Doping only moves the Fermi level in the static crystal's bands, which is crude at 10²¹ per cm³. Phonon drag and polarons are left out, and whether the crystal can be so doped or so heated isn't calculated.", "The remaining notes are on the crystal's structure and ground state.", "The gap in r²SCAN+rVV10 is typically 20 to 30% too narrow, by our tests."], "caution": "The crystal's structure or ground state is in some doubt; see the notes after the results.", "values": {"net_doping_per_cm3": [1e+18, 1e+19, 1e+20, 1e+21], "seebeck_coefficient_microvolt_per_K": {"300 K": [-515, -319, -142, -38], "600 K": [-611, -413, -223, -68], "900 K": [-661, -463, -268, -90]}, "seebeck_coefficient_with_scattering_by_density_of_states_microvolt_per_K": {"300 K": [-457, -263, -92, -12], "600 K": [-546, -349, -160, -32], "900 K": [-601, -403, -210, -57]}, "seebeck_coefficient_by_axis_microvolt_per_K": {"best conducting": {"300 K": [-522, -327, -151, -51], "600 K": [-630, -432, -243, -89], "900 K": [-684, -486, -292, -111]}, "second": {"300 K": [-511, -315, -137, -22], "600 K": [-598, -401, -209, -37], "900 K": [-640, -442, -245, -53]}, "third": {"300 K": [-504, -307, -124, 15], "600 K": [-574, -376, -180, -3], "900 K": [-613, -414, -217, -34]}}, "conductivity_over_relaxation_time_1e18_per_ohm_m_s": {"300 K": [0.025, 0.25, 2.4, 17], "600 K": [0.022, 0.22, 2.1, 15], "900 K": [0.019, 0.19, 1.8, 13]}, "conductivity_over_relaxation_time_by_axis_1e18_per_ohm_m_s": {"best conducting": {"300 K": [0.033, 0.33, 3.3, 30], "600 K": [0.032, 0.32, 3.1, 28], "900 K": [0.03, 0.3, 2.9, 26]}, "second": {"300 K": [0.033, 0.32, 3.0, 17], "600 K": [0.027, 0.26, 2.5, 15], "900 K": [0.021, 0.21, 2.0, 12]}, "third": {"300 K": [0.01, 0.1, 0.93, 2.5], "600 K": [0.0075, 0.074, 0.67, 2.3], "900 K": [0.0052, 0.051, 0.47, 2.0]}}, "fermi_level_above_the_conduction_band_bottom_eV": {"300 K": [-0.09, -0.03, 0.05, 0.23], "600 K": [-0.24, -0.12, 0.01, 0.22], "900 K": [-0.42, -0.24, -0.05, 0.21]}, "conductivity_mass_in_electron_masses": {"300 K": [1.1, 1.1, 1.2, 1.7], "600 K": [1.3, 1.3, 1.3, 1.9], "900 K": [1.5, 1.5, 1.6, 2.1]}, "seebeck_mass_in_electron_masses": {"300 K": [1.2, 1.2, 1.2, 1.3], "600 K": [1.2, 1.2, 1.3, 1.2], "900 K": [1.2, 1.2, 1.2, 1.1]}, "highest_power_factor_over_relaxation_time_1e10_W_per_m_K2_s": {"300 K": 4.9, "600 K": 12, "900 K": 16}, "doping_at_that_power_factor_per_cm3": {"300 K": 1e+20, "600 K": 3e+20, "900 K": 3e+20}, "seebeck_coefficient_at_that_power_factor_microvolt_per_K": {"300 K": -130, "600 K": -155, "900 K": -173}, "gap_of_these_bands_eV": 3.39}, "structure": {"cell": {"a": 13.328, "b": 6.864, "c": 9.581, "beta": 124.89}, "sites": [["Rb", "4i", 0.082, 0, 0.3626], ["Rb", "4i", 0.3059, 0, 0.1844], ["Ge", "4i", 0.3804, 0, 0.8144], ["S", "4g", 0, 0.2552, 0], ["S", "4i", 0.2035, 0, 0.7739], ["S", "4i", 0.3873, 0, 0.5949]], "relaxed_in": "r²SCAN+rVV10", "starting_structure": "a measured one from the Crystallography Open Database"}, "ground_state": {"method": "r²SCAN+rVV10", "program": "dft", "energy_above_hull_meV_per_atom": 0, "magnetic_order": "none"}, "notes_on_the_results": {"notes": ["The bands are r²SCAN's, corrected by a fit to HSE06's own levels at 37 k-points. Near the edges the fit misses a point that is left out of it by about 6 meV, on average.", "The bands have a gap of 3.39 eV, against a gap of 2.66 eV in r²SCAN with spin–orbit coupling.", "Within 0.3 eV of their bottom, the conduction bands have minima at the zone-boundary point k = (1, 0, −0.5) (one valley). Here k is in the reciprocal axes of the conventional cell. Valleys with a barrier of under 15 meV between them count as one.", "The remaining notes are on the crystal's structure and ground state.", "Learned potentials relaxed some other structures of this formula and put them higher, and DFT didn't calculate them, so one may still be lower."]}, "run_times": {"this_property": ["r²SCAN single point, 2 runs (12 atoms): 7 s (30 k-points) and 13 s (108 k-points) on 4 vCPUs (AMD EPYC).", "r²SCAN single point with band energies (12 atoms, 30 k-points, bands at 69 k-points): 7 s on 16 vCPUs (AMD EPYC).", "r²SCAN single point with band energies (12 atoms, 30 k-points, bands at 11 k-points): 9 s on 4 vCPUs (AMD EPYC).", "r²SCAN+SOC single point with band energies, 4 runs (12 atoms, 30 k-points): from 11 s (bands at 7 k-points) to 41 s (bands at 115 k-points) on 16 vCPUs (AMD EPYC), summing to 87 s.", "Gaussian-process model of a hybrid's correction to the bands, 3 runs: 1 to 2 s each on 4 vCPUs (AMD EPYC), summing to 5 s.", "HSE06+SOC single point with band energies, 2 runs (12 atoms, 16 k-points, light settings): 82 s (bands at 12 k-points) and 2.1 min (bands at 18 k-points) on 16 vCPUs (AMD EPYC).", "BoltzTraP2, band interpolation and Boltzmann transport (12 atoms, 11 bands, 128 irreducible k-points): 5 s on 4 vCPUs (AMD EPYC).", "BoltzTraP2, band interpolation and search for valleys (12 atoms, 11 bands, 128 irreducible k-points): 2 s on 4 vCPUs (AMD EPYC).", "Together these used 84 vCPU-minutes."]}}